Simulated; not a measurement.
{"formula": "Al(SeH)Se", "space_group": "Pm", "property": "band gap", "method": {"name": "HSE06, without phonons or spin–orbit coupling, but for the values that name the coupling", "program": "dft", "known_error": "In our tests on 150 semiconductors to which it gave 1 to 4 eV, HSE06 missed the measured gap by 0.3 eV on average, and was up to about 1 eV too narrow in ionic ones."}, "notes": ["HSE06's band edges were sought on its k-mesh, at points where the ground state's bands lie at or near their edges, and where its own levels pointed to a narrower gap. So a place that symmetry doesn't fix is usually taken from those bands, and is only rough.", "In our tests on 16 gaps under 4 eV, HSE06 with the coupling was 0.2 eV narrower than measured on average, and it can be 1 eV narrower in an ionic crystal.", "Coordinates of k are in the reciprocal axes of the conventional cell."], "structure": {"cell": {"a": 5.387, "b": 6.082, "c": 5.359, "beta": 89.91}, "sites": [["Al", "2c", 0, 0.2499, 0], ["H", "1a", 0.0827, 0, 0.5503], ["H", "1b", 0.4617, 0.5, 0.0444], ["Se", "1a", 0.2715, 0, 0.7614], ["Se", "1a", 0.7739, 0, 0.2484], ["Se", "1b", 0.2642, 0.5, 0.2474], ["Se", "1b", 0.7798, 0.5, 0.7479]], "relaxed_in": "r²SCAN+rVV10", "starting_structure": "a calculated one from the Open Quantum Materials Database"}, "values": {"band_gap_eV": 3.81, "gap_type": "indirect", "valence_top_at": "near k = (0.5, 0.42, 0.5)", "conduction_bottom_at": "Γ", "least_direct_gap_eV": 3.97, "least_direct_gap_at": "Γ", "band_gap_with_spin_orbit_eV": 3.75}, "ground_state": {"method": "r²SCAN+rVV10", "program": "dft", "energy_above_hull_meV_per_atom": 12, "band_gap_eV": 3.29, "magnetic_order": "none"}, "notes_on_the_results": {"notes": ["The gap with spin–orbit coupling is HSE06's, less the 0.06 eV that the coupling takes from the gap in r²SCAN on this structure."]}, "run_times": {"this_property": ["HSE06 single point with band energies (8 atoms, 36 k-points, bands at 4 k-points): 6 s on 16 vCPUs (AMD EPYC).", "r²SCAN single point, 2 runs (8 atoms): 6 s (54 k-points) and 10 s (200 k-points) on 4 vCPUs (AMD EPYC).", "r²SCAN single point with band energies, 3 runs (8 atoms, 54 k-points): from 6 s (bands at 9 k-points) to 13 s (bands at 130 k-points) on 4 vCPUs (AMD EPYC), summing to 26 s.", "r²SCAN+SOC single point with band energies (8 atoms, 54 k-points, with a search for the band edges over many further k-points): 14 s on 16 vCPUs (AMD EPYC).", "Together these used 8.1 vCPU-minutes.", "Of these, the runs added for a study of the band edges with spin–orbit coupling (methods run: r²SCAN, r²SCAN+SOC) used 6.5 vCPU-minutes.", "A calculation may also rest on runs that weren't added for it."]}}